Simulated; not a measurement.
{"material": "Fm-3m PtSn₂(111) on P6/mmm LaZn₅(0001)", "family": "joints between two conductors", "design": {"substrate": "LaZn5", "film": "PtSn2", "fit": 1}, "method": "One abrupt interface between two stoichiometric slabs in vacuum, at 0 K, with the film strained to the substrate. Indices are on the axes of each space group's standard setting. Each crystal was relaxed beforehand in r²SCAN+rVV10 in VASP. The learned potential PET-MAD ranked its faces and endings, and with D3 chose the arrangement, and but for magnetic metals and some other magnets set the film's thinning and inner displacements and each slab's far face, which DFT holds as they are. r²SCAN+rVV10 in our DFT code (PAW, 480 eV, dipole correction) relaxed up to 6 Å on each side of the interface, and the same atoms of each slab alone, for up to three pairs of endings. The values are those of the pair with the highest work of separation less the cost of its two cuts, which is the potential's less what the bare slabs gain in DFT.", "check_against_measurements": {"summary": "The works were compared with published values for 30 pairs. The 6 pairs of solid elements, whose values rest on estimated surface energies, were 0.27 J/m² off (root mean square), but the 24 of a metal on a carbide, nitride or boride, mostly measured as liquid drops and then raised by 28% (the median by which the solid metals' calculated surface energies exceed their liquids' measured surface tensions), were 1.3 J/m² too high on average, and their differences hardly beat predicting none (1.15 against 1.26 J/m²). The work functions of 41 faces, nearly all of elements, were 0.31 eV off, and 0.11 eV too low on average. Works between other compounds, and the distance, are unchecked. About a fifth of the library was added after this comparison: most of its magnets, ordered alloys and semimetals, every crystal of over 24 atoms, and those with Pr, Nd or a noble gas.", "properties": {"work of separation": {"bar": "missed, with an error in a change of 1.18 J/m², against a bar of 0.45 and 1.44 for predicting no change", "least_change_taken_as_resolved": "1.45 J/m²"}, "contact potential": {"bar": "missed, with an error in a change of 0.41 eV, against a bar of 0.30 and 0.82 for predicting no change", "least_change_taken_as_resolved": "0.45 eV"}}}, "warnings": ["Nothing tests how far the two crystals would react in time, or whether this interface could be grown. Other faces, endings or oxygen contents can give very different values."], "caution": "Some of these results are doubtful; see the notes after them.", "substrate": {"formula": "LaZn5", "space_group": "P6/mmm", "lattice_lengths_A": [5.41, 5.41, 4.183], "face": "(0001)", "cells_in_the_ending": 1, "outer_planes_before_relaxing": "Zn₃, LaZn₂ at 2.1 Å", "on_the_relaxed_bare_face": "each element's outermost atom lies at a depth of 0.0 Å for Zn and 2.0 Å for La", "bare_work_function_eV": 4.68}, "film": {"formula": "PtSn2", "space_group": "Fm-3m", "lattice_lengths_A": [6.455, 6.455, 6.455], "face": "(111)", "cells_in_the_ending": 1, "outer_planes_before_relaxing": "Sn, Pt at 0.9 Å, Sn at 1.9 Å", "on_the_relaxed_bare_face": "each element's outermost atom lies at a depth of 0.0 Å for Sn and 1.0 Å for Pt", "note": "The lattice lengths are the unstrained crystal's, and the bare levels the strained film's.", "bare_work_function_eV": 4.29}, "fit": "4 cells of PtSn₂(111) on 3 of LaZn₅(0001), with [1-10] along [1-100], in 76.0 Å² and 102 atoms; the film is strained by +2.6% and +2.6% in the plane and −3.0% along its normal", "values": {"work_of_separation_J_per_m2": 1.82, "shortest_distance_across_A": 2.67, "contact_potential_eV": -0.39}, "standard_errors": {"work_of_separation_J_per_m2": 0.13, "contact_potential_eV": 0.45, "shortest_distance_across_A": 0.03}, "definitions": {"work_of_separation_J_per_m2": "The energy to part the interface into two relaxed slabs, with the film still strained.", "shortest_distance_across_A": "The shortest distance between an atom of the substrate and one of the film.", "contact_potential_eV": "The film's work function less the substrate's, on the bare faces that join.", "standard_errors": "Rough allowances for tied endings, a field in a slab, charge in r²SCAN's bands or a semimetal's gap on the k-mesh. They aren't statistical, and leave out the method's own error."}, "search": ["the learned potential PET-MAD, with D3's dispersion, relaxed 32 placings of 2 pairs of endings, and has a work of separation of 1.92 J/m² for this one", "LaZn₅ ends, before relaxing and in one cell of its face, in Zn₃, LaZn₂ at 2.1 Å", "PtSn₂ ends, before relaxing and in one cell of its face, in Sn, Pt at 0.9 Å, Sn at 1.9 Å"], "other_endings": ["in the same DFT with LaZn₅ ending in LaZn₂, Zn₃ at 2.1 Å, which ranks 0.29 J/m² behind: contact potential +0.51 eV and work of separation 1.55 J/m², with a bare work function of 3.78 eV for LaZn₅ and Sn–Zn nearest across (its joined cell's furthest atom, of La, moved 1.15 Å)", "another pair of endings ties with the first, in this ranking or in the potential's alone, so its values could have come first"], "bonding": "shortest distance across 2.67 Å (Sn–Zn, the film's atom first); contacts within 1.17 times their covalent radii and 0.7 Å of both atoms' shortest: Sn–Zn 15.8 per nm² at 2.67–3.02 Å, Pt–Zn 11.8 per nm² at 2.72–2.94 Å, Sn–La 1.3 per nm² at 3.32 Å", "structure": {"cell_A": [[0.0, 9.37, 0.0], [-8.115, -4.685, 0.0], [0.0, 0.0, 38.4]], "symbols": "La Zn Zn Zn Zn Zn La Zn Zn Zn Zn Zn La Zn Zn Zn Zn Zn La Zn Zn Zn Zn Zn La Zn Zn Zn Zn Zn La Zn Zn Zn Zn Zn La Zn Zn Zn Zn Zn La Zn Zn Zn Zn Zn La Zn Zn Zn Zn Zn Sn Pt Sn Sn Pt Sn Sn Pt Sn Sn Pt Sn Sn Pt Sn Sn Pt Sn Sn Pt Sn Sn Pt Sn Sn Pt Sn Sn Pt Sn Sn Pt Sn Sn Pt Sn Sn Pt Sn Sn Pt Sn Sn Pt Sn Sn Pt Sn", "substrate_atoms": 54, "positions_from_the_learned_potential_A": [[-5.41, 0.0, 6.84], [-5.41, 3.12, 6.83], [-2.7, 1.57, 6.83], [-6.76, 2.34, 8.92], [-5.42, 4.68, 8.92], [-4.06, 2.34, 8.92], [-5.41, 0.0, 11.03], [-5.41, 3.12, 11.02], [-2.71, 1.56, 11.02], [-6.78, 2.34, 13.09], [-5.44, 4.7, 13.09], [-4.04, 2.31, 13.09], [-5.43, 0.02, 15.16], [-5.37, 3.02, 15.09], [-2.66, 1.5, 15.23], [-6.83, 2.55, 17.19], [-5.24, 4.61, 16.99], [-4.2, 2.01, 17.33], [-8.11, -4.68, 6.84], [-8.11, -1.56, 6.83], [-5.41, -3.12, 6.83], [-1.35, 2.34, 8.92], [-0.01, 4.68, 8.92], [-6.77, -2.34, 8.92], [-0.0, 0.0, 11.03], [-8.11, -1.56, 11.02], [-5.41, 6.24, 11.02], [-1.34, 2.32, 13.11], [-8.1, -0.01, 13.11], [-6.77, -2.32, 13.11], [-8.03, 4.68, 15.19], [-0.07, 3.07, 15.24], [-5.39, -3.01, 15.14], [-1.28, 2.11, 17.44], [-0.24, 4.71, 17.17], [-6.61, -2.0, 17.22], [-2.7, 4.69, 6.84], [-2.7, 7.81, 6.83], [-8.11, 1.57, 6.83], [-4.06, 7.03, 8.92], [-2.71, -0.0, 8.92], [-1.36, 7.03, 8.92], [-2.71, 4.69, 11.03], [-2.7, 7.81, 11.02], [-0.0, 6.24, 11.02], [-4.06, -2.31, 13.08], [-2.69, -0.0, 13.11], [-1.35, 7.05, 13.09], [-2.75, 4.68, 15.0], [-2.67, 7.82, 15.17], [-0.07, 6.27, 15.16], [-4.07, 6.99, 17.24], [-2.62, -0.04, 17.29], [-1.31, 7.05, 17.29], [-4.07, 0.73, 31.57], [-5.42, -1.61, 30.52], [-2.71, 7.76, 29.8], [-5.41, -1.6, 27.84], [-2.71, 7.77, 26.99], [-4.06, 0.74, 26.13], [-2.71, 7.77, 24.24], [-4.07, 0.74, 23.35], [-5.44, -1.57, 22.45], [-3.9, 1.13, 20.64], [-5.51, -1.92, 19.73], [-2.77, 7.75, 19.54], [-4.07, 5.42, 31.57], [-5.42, 3.07, 30.52], [-2.71, 3.08, 29.8], [-5.41, 3.08, 27.84], [-2.71, 3.08, 26.99], [-4.06, 5.42, 26.13], [-2.71, 3.08, 24.24], [-4.05, 5.42, 23.38], [-5.43, 3.08, 22.57], [-4.23, 5.28, 20.7], [-5.43, 3.08, 19.57], [-2.86, 4.26, 18.23], [-0.01, 3.07, 31.57], [-1.36, 0.73, 30.52], [-6.77, 5.42, 29.8], [-1.36, 0.74, 27.84], [-6.76, 5.43, 26.99], [-0.0, 3.08, 26.13], [-6.77, 5.43, 24.24], [-0.0, 3.08, 23.36], [-1.33, 0.73, 22.54], [-0.12, 3.06, 20.57], [-1.41, 0.73, 19.79], [-7.07, 5.27, 18.8], [-0.01, 7.76, 31.57], [-1.36, 5.42, 30.52], [-6.77, 0.73, 29.8], [-1.36, 5.43, 27.84], [-6.76, 0.74, 26.99], [-0.0, 7.77, 26.13], [-6.77, 0.74, 24.24], [-8.11, 3.08, 23.4], [-1.35, 5.42, 22.48], [-7.97, 3.06, 20.68], [-1.07, 5.54, 19.74], [-6.4, 0.49, 18.93]], "relaxed_positions_A": [[-5.41, 0.0, 6.84], [-5.41, 3.12, 6.83], [-2.7, 1.57, 6.83], [-6.76, 2.34, 8.92], [-5.42, 4.68, 8.92], [-4.06, 2.34, 8.92], [-5.41, 0.0, 11.03], [-5.41, 3.12, 11.02], [-2.71, 1.56, 11.02], [-6.77, 2.33, 13.12], [-5.43, 4.69, 13.1], [-4.04, 2.32, 13.1], [-5.42, 0.03, 15.16], [-5.37, 3.05, 15.13], [-2.65, 1.51, 15.25], [-6.83, 2.55, 17.24], [-5.21, 4.63, 17.07], [-4.2, 2.0, 17.38], [-8.11, -4.68, 6.84], [-8.11, -1.56, 6.83], [-5.41, -3.12, 6.83], [-1.35, 2.34, 8.92], [-0.01, 4.68, 8.92], [-6.77, -2.34, 8.92], [-0.0, 0.0, 11.03], [-8.11, -1.56, 11.02], [-5.41, 6.24, 11.02], [-1.34, 2.32, 13.12], [-8.13, -0.01, 13.11], [-6.77, -2.34, 13.11], [-8.02, 4.69, 15.21], [-0.05, 3.1, 15.25], [-5.38, -3.01, 15.16], [-1.26, 2.11, 17.46], [-0.26, 4.7, 17.21], [-6.62, -2.0, 17.26], [-2.7, 4.69, 6.84], [-2.7, 7.81, 6.83], [-8.11, 1.57, 6.83], [-4.06, 7.03, 8.92], [-2.71, 0.0, 8.92], [-1.36, 7.03, 8.92], [-2.71, 4.69, 11.03], [-2.7, 7.81, 11.02], [-0.0, 6.24, 11.02], [-4.06, -2.32, 13.1], [-2.68, 0.0, 13.12], [-1.36, 7.02, 13.09], [-2.75, 4.66, 15.05], [-2.65, 7.81, 15.19], [-0.09, 6.26, 15.18], [-4.09, 7.03, 17.27], [-2.63, -0.03, 17.32], [-1.33, 7.0, 17.29], [-4.09, 0.73, 31.65], [-5.43, -1.62, 30.6], [-2.73, 7.76, 29.88], [-5.43, -1.6, 27.92], [-2.72, 7.76, 27.08], [-4.08, 0.74, 26.22], [-2.73, 7.76, 24.32], [-4.08, 0.73, 23.45], [-5.46, -1.58, 22.49], [-3.93, 1.16, 20.7], [-5.55, -1.95, 19.77], [-2.78, 7.75, 19.57], [-4.09, 5.41, 31.65], [-5.43, 3.07, 30.6], [-2.73, 3.07, 29.88], [-5.43, 3.08, 27.92], [-2.72, 3.08, 27.08], [-4.08, 5.42, 26.22], [-2.73, 3.08, 24.32], [-4.09, 5.4, 23.47], [-5.46, 3.05, 22.62], [-4.22, 5.28, 20.77], [-5.44, 3.11, 19.58], [-2.84, 4.23, 18.33], [-0.03, 3.07, 31.65], [-1.38, 0.73, 30.6], [-6.78, 5.41, 29.88], [-1.37, 0.74, 27.92], [-6.78, 5.42, 27.08], [-0.02, 3.08, 26.22], [-6.78, 5.42, 24.32], [-0.02, 3.08, 23.49], [-1.36, 0.72, 22.59], [-0.12, 3.09, 20.66], [-1.45, 0.78, 19.83], [-7.12, 5.26, 18.83], [-0.03, 7.75, 31.65], [-1.38, 5.41, 30.6], [-6.78, 0.73, 29.88], [-1.37, 5.42, 27.92], [-6.78, 0.74, 27.08], [-0.02, 7.76, 26.22], [-6.78, 0.74, 24.32], [-8.14, 3.08, 23.5], [-1.37, 5.41, 22.53], [-7.98, 3.11, 20.75], [-1.02, 5.57, 19.77], [-6.41, 0.48, 18.97]], "largest_force_eV_per_A": 0.04}, "notes_on_the_results": {"warnings": ["The joined cell has rearranged, moving an atom of Sn in PtSn₂ by 1.3 Å, and another search could end elsewhere.", "The crystals have begun to react or mix, and the values include that. These atoms have lost at least half of their shortest bonds to their own crystal, and are bonded to the other: 1 Sn of PtSn₂ (from Sn to Zn)."]}, "run_times": ["structure search with the learned potential PET-MAD and D3 (102 atoms): 167 s on 16 vCPUs (AMD EPYC).", "r²SCAN+rVV10 relaxation of a slab in our DFT code, 5 runs (48 to 102 atoms): 40 to 564 s each on 16 vCPUs (AMD EPYC, Intel Xeon).", "r²SCAN+rVV10 single point of a slab in our DFT code, 5 runs (48 to 102 atoms): 38 to 489 s each on 16 vCPUs (AMD EPYC, Intel Xeon)."]}